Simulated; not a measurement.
{"formula": "BaCuOsO6", "space_group": "C2", "property": "relaxed structure and formation energy", "method": {"name": "r²SCAN", "program": "dft", "known_error": "On oxides and halides in our tests, it missed measured formation enthalpies by 0.07 eV per atom and volumes by 1% on average. Its competing phases and elements may have used any of our builds. Put on one zero, their energies agreed within 0.13 meV per atom in nine of ten, but about one magnetic run in fifty ended in another state."}, "notes": ["A learned potential took the relaxation's first steps, and DFT finished it. No distortion of lower symmetry was looked for, except any that an order of spins or orbitals brings, so the crystal may be unstable against one.", "The values with spin–orbit coupling rest on a further run, with no atom moved and the spins started along c. All the others leave it out.", "The hull is built from a list of measured and predicted phases of these elements, in the same method. Most of those were relaxed by a learned potential and then loosely by DFT, which in a few left the potential's cell as it was.", "In our tests the cohesive energies of 22 transition metals missed by 0.4 eV per atom on average, and a compound carries its elements' errors in proportion.", "A label such as O1 counts that element's sites, in the structure's order.", "The formation energy is relative to bcc Ba, fcc Cu, hcp Os and O₂ molecules.", "Our list of phases has no other structure of this formula, so none was compared.", "Its gap is called direct or indirect in the zone of the magnetic cell, which is twice as large as the crystal's primitive cell and folds its bands.", "With spin–orbit coupling a gap in r²SCAN is usually too narrow, so it needn't be nearer the real one than the gap without.", "r²SCAN can choose the wrong magnetic order, or give one to a crystal that really has none."], "caution": "Some of these results are doubtful; see the notes after them.", "structure": {"cell": {"a": 5.487, "b": 8.851, "c": 5.518, "beta": 93.94}, "sites": [["Ba", "2a", 0, 0, 0], ["Cu", "2b", 0, 0.6949, 0.5], ["Os", "2b", 0, 0.3591, 0.5], ["O", "4c", 0.1064, 0.5301, 0.6929], ["O", "4c", 0.1523, 0.244, 0.7295], ["O", "4c", 0.2092, 0.8453, 0.6588]], "relaxed_in": "r²SCAN", "before_relaxation": {"source": "a calculated one from the Alexandria database", "space_group": "C2", "cell": {"a": 5.594, "b": 8.928, "c": 5.58, "beta": 94.39}, "sites": [["Ba", "2a", 0, 0, 0], ["Cu", "2b", 0, 0.6973, 0.5], ["Os", "2b", 0, 0.3593, 0.5], ["O", "4c", 0.1072, 0.5335, 0.6926], ["O", "4c", 0.1494, 0.2456, 0.7341], ["O", "4c", 0.2074, 0.8481, 0.6553]]}}, "values": {"formation_energy_eV_per_atom": -1.466, "energy_above_hull_meV_per_atom": 52, "cohesive_energy_eV_per_atom": 4.92, "band_gap_eV": 0.4, "gap_is_direct": false, "least_direct_gap_eV": 0.41, "density_g_per_cm3": 6.05, "volume_Å3_per_atom": 14.85, "magnetic_order": "antiferromagnetic", "kind_of_order_is_decided_in_this_method": false, "net_moment_μB_per_formula_unit": 0.0, "formation_energy_with_spin_orbit_eV_per_atom": -1.467, "band_gap_with_spin_orbit_eV": 0.28, "dimensions_of_bonding": 3, "is_polar": true, "nearest_neighbours_Å": {"Os–O": 1.79, "Cu–O": 1.88, "Ba–O": 2.65}, "neighbours": {"Ba": "8 O (6 at 2.65 to 2.79 and 2 at 3.26 Å) [4 more O at 3.85 to 3.88 Å]", "Cu": "6 O (2 at 1.88, 2 at 1.93 and 2 at 2.40 Å)", "Os": "6 O (2 at 1.79, 2 at 1.88 and 2 at 1.92 Å) [OsO₆ octahedron, angles 76 to 111°]", "O1": "1 Cu at 1.88 Å, 1 Os at 1.92 Å (Cu–O–Os 103°) and 1 Ba at 2.67 Å", "O2": "1 Os at 1.79 Å, 1 Cu at 2.40 Å (Os–O–Cu 95°) and 2 Ba at 2.79 and 3.26 Å", "O3": "1 Os at 1.88 Å, 1 Cu at 1.93 Å (Os–O–Cu 109°) and 1 Ba at 2.65 Å"}, "shortest_distances_of_other_pairs_Å": {"Cu–Os": 2.97, "Ba–Cu": 3.86, "Ba–Os": 3.96}, "lowest_mixture_of_other_formulas": [{"formula": "BaOsO5", "space_group": "R32", "share_of_atoms": 0.778, "formation_energy_eV_per_atom": -1.731, "structure_is_from": "our own calculations"}, {"formula": "CuO", "space_group": "C2/c", "share_of_atoms": 0.222, "formation_energy_eV_per_atom": -0.771, "structure_is_from": "the Materials Project"}], "energy_above_that_mixture_meV_per_atom": 52}, "notes_on_the_results": {"notes": ["Through its 8 O, Ba shares edges with 2 Cu and 2 Os, and corners with 4 Ba, 4 Cu and 4 Os. Through its 6 O, Cu shares edges with 2 Ba and 3 Os, and corners with 4 Ba. Through its 6 O, Os shares edges with 2 Ba and 3 Cu, and corners with 4 Ba.", "The magnetic order is undecided, since the lowest states are too close to rank with confidence.", "The gap depends on the order: in r²SCAN and on the same k-points, another state, with a net moment of 1.0 μB per formula unit, has a gap that is 0.11 eV narrower.", "Spin–orbit coupling changes the gap by at most a third, and on average narrows the direct gaps by under a third of the least one, so the bands are taken not to be inverted by it.", "Without a U, the gap in r²SCAN of a compound with moments on an open d shell can be several times too narrow."]}, "run_times": {"relaxation_and_ground_state": ["The learned potential PET-MAD, first guess at the structure, which DFT may not use (9 atoms): 24 s on 4 vCPUs (Intel Xeon).", "r²SCAN single point, 10 runs: from 13 s (9 atoms, 96 k-points, light settings) to 40 s (18 atoms, 45 k-points, spin-polarised, light settings) on 4 vCPUs (Intel Xeon), summing to 4.3 min.", "r²SCAN single point, 9 runs: from 13 s (18 atoms, 64 k-points, spin-polarised, light settings) to 80 s (36 atoms, 24 k-points, spin-polarised, light settings) on 16 vCPUs (Intel Xeon), summing to 4.1 min.", "r²SCAN relaxation, 3 runs (9 atoms): from 12 s (300 k-points, 2 steps) to 27 s (144 k-points, spin-polarised, 8 steps) on 16 vCPUs (Intel Xeon), summing to 53 s.", "r²SCAN single point with band energies, 3 runs (18 atoms, spin-polarised): from 9 s (50 k-points, bands at 11 k-points) to 99 s (180 k-points, bands at 150 k-points) on 16 vCPUs, summing to 2.4 min.", "r²SCAN+SOC single point with band energies, 2 runs (18 atoms, 50 k-points): 47 s (bands at 11 k-points) and 1.8 min (with a search for the band edges over many further k-points) on 16 vCPUs (Intel Xeon).", "Together these used 3.0 vCPU-hours."]}}